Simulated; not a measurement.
{"formula": "K3PbNp3S8", "space_group": "R-3m", "property": "magnetic ground state among collinear orders", "method": {"name": "r²SCAN+rVV10", "program": "dft", "known_error": "On compounds of Ce, Yb and the actinides in our tests, it told rightly whether a magnet has a net moment or is an antiferromagnet in 29 of 41, and gave moments to 30 of 43 that have no magnetic order."}, "notes": ["The moments are spins alone, and a site's is that within a sphere whose radius is about 0.4 of its atom's shortest bond.", "A label such as S1 counts that element's sites, in the structure's order.", "The values with spin–orbit coupling rest on a further run, with no atom moved and the spins started along c. All the others leave it out. A small change in an actinide's spin doesn't show that the coupling matters little.", "The polarisation is averaged over about 0.1 eV.", "A partly filled 5f shell has several states in r²SCAN, and a calculation can end in one that is up to 0.1 eV per atom above the lowest, with another gap and another ranking of the magnetic orders.", "The moments on neptunium are the spins alone, without the orbital moment, which opposes the spin and is usually as large or larger. The real moments on neptunium, and their order, may be quite different, or they may vanish.", "r²SCAN+rVV10 can give a metal moments that are too large, or that the real one lacks, and can choose the wrong order."], "caution": "Some of these results are doubtful; see the notes after them.", "structure": {"cell": {"a": 8.213, "c": 21.608}, "sites": [["K", "9d", 0.5, 0, 0.5], ["Pb", "3a", 0, 0, 0], ["Np", "9e", 0.5, 0, 0], ["S", "6c", 0, 0, 0.2644], ["S", "18h", 0.1555, 0.8445, 0.5988]], "relaxed_in": "r²SCAN+rVV10", "starting_structure": "a calculated one from the Alexandria database"}, "values": {"magnetic_order": "ferromagnetic", "kind_of_order_is_decided_in_this_method": false, "net_moment_μB_per_formula_unit": 10.0, "magnetisation_T": 0.28, "site_moments_μB": {"Np": 3.2, "S1": -0.05, "S2": -0.06}, "spin_polarisation_at_fermi_level_percent": 100, "whole_band_gap_of_the_insulating_spin_eV": 2.11, "with_spin_orbit": {"sizes_of_spin_moments_μB": {"Np": 3.04}, "net_spin_moment_μB_per_formula_unit": 9.59}, "without_it_on_the_same_k_points": {"sizes_of_spin_moments_μB": {"Np": 3.2}, "net_spin_moment_μB_per_formula_unit": 10.0}, "list_of_orders": [{"order": "parallel spins", "energy_meV_per_magnetic_atom": 0}, {"order": "spins opposed in none of the Np–Np pairs at 4.11 Å and all at 7.58 Å", "energy_meV_per_magnetic_atom": 0.1}, {"order": "spins opposed in 1/3 of the Np–Np pairs at 4.11 Å and 1/3 at 7.58 Å", "energy_meV_per_magnetic_atom": 13.9}, {"order": "spins opposed in 1/3 of the Np–Np pairs at 4.11 Å and 1/6 at 7.58 Å", "energy_meV_per_magnetic_atom": 13.9}]}, "ground_state": {"method": "r²SCAN+rVV10", "program": "dft", "energy_above_hull_meV_per_atom": 38}, "notes_on_the_results": {"notes": ["By their coarse meshes of k-points, the list's energies can be several meV off.", "The magnetic order is undecided, since the lowest states are too close to rank with confidence. One of them has opposed spins and no net moment, and the values are for another.", "No state is clearly lower than this one, of those found from seven collinear starts. The list's distances and energies, per Np, are from rougher runs with fewer k-points, on the structure relaxed from parallel spins. With the two compared states relaxed and with the full k-points, the best other state (spins opposed in 1/3 of the pairs at 4.11 Å and 1/6 at 7.58 Å) lies 0.8 meV per Np lower. That is so slight that parallel spins are shown by convention. The gap depends on the order: in r²SCAN+rVV10 and on the same k-points, another state, with opposed spins and no net moment, has a gap of 0.38 eV. The list leaves out further states, from +31 up.", "It is a half-metal, with its gap in the minority spin. r²SCAN puts the filled 5f levels of neptunium too high and the empty ones too low, which can close a gap, and then makes its magnetic order and spin polarisation unreliable."]}}